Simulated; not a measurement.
{"formula": "VO", "space_group": "Pmmn", "property": "surface energy and band edges", "of": {"face": "(0 1 0)", "termination": "VO, with VO at 2.15 Å beneath it as cut"}, "method": {"name": "r²SCAN+U (U = 1 eV on V) on a slab, with HSE06 for the band edges that are marked so", "program": "dft", "known_error": "Magnets with a gap are untested, and on ten faces of other crystals ionisation energies were on average 0.8 eV too low in r²SCAN and 0.4 eV off in HSE06, and up to 1.7 and 1.1 too low. No slab in those tests had a U."}, "notes": ["The slab was started in the crystal's magnetic order, and no other was tried at the face.", "The band edges are the crystal's own, and leave out the face's states in the gap.", "The moments are sizes, for each element's outermost atoms, however deep those lie. Each is within a sphere whose radius is about 0.4 of its atom's shortest bond, so a change in that bond at the face changes the value by that alone.", "The cut breaks 21.5 V–O (2.16 Å) bonds per nm², for the two new faces together.", "With a U, the d or f electrons at a face may have several states, and no other was sought.", "The slab is bare and stoichiometric. A learned potential (PET-OMat) chose its cut and starting positions, from which r²SCAN+U relaxed it, with its middle held. A reconstruction may have been missed.", "The remaining notes are on the crystal's structure and ground state.", "A non-collinear magnetic order, of which none was calculated, may be lower.", "In our tests on oxides, the gap in r²SCAN with a U missed measured ones by 0.5 eV on average, and was about as often too wide as too narrow.", "r²SCAN+U can choose the wrong magnetic order, or give one to a crystal that really has none."], "caution": "Some of these results are doubtful; see the notes after them.", "structure": {"origin_choice": 2, "cell": {"a": 3.149, "b": 4.299, "c": 2.958}, "sites": [["V", "2a", 0.25, 0.25, 0.2146], ["O", "2b", 0.25, 0.75, 0.2818]], "relaxed_in": "r²SCAN+U (U = 1 eV on V)", "starting_structure": "a calculated one from the Materials Project", "slab": {"atoms": 80, "thickness_A": 21.5, "surface_cell": {"a": 6.3, "b": 5.92, "gamma": 90.0}}}, "values": {"surface_energy_J_per_m2": 1.36, "ionisation_energy_eV": 2.17, "electron_affinity_eV": -0.11, "ionisation_energy_hse06_eV": 2.55, "electron_affinity_hse06_eV": -0.61, "gap_at_face_eV": 0.8, "empty_surface_states_below_conduction_bottom_eV": 1.48, "tensile_surface_stress_averaged_over_directions_N_per_m": 2.4, "outer_atoms_move_out_from_slab_middle_A": {"O": -0.01, "V": -0.04}, "moment_within_spheres_of_topmost_atoms_μB": {"V": 2.17}, "their_moment_within_spheres_in_the_crystal_μB": {"V": 2.17}}, "ground_state": {"method": "r²SCAN+U", "program": "dft", "energy_above_hull_meV_per_atom": 0, "magnetic_order": "antiferromagnetic"}, "notes_on_the_results": {"notes": ["The lowest of the face's empty states lies only 1.37 eV under the vacuum level, and so may reach well outside the face.", "The remaining notes are on the crystal's structure and ground state.", "The crystal's relaxation began in space group C2/m with 4 atoms in the primitive cell, and ended within 0.03 Å of the higher symmetry of space group Pmmn.", "The lowest calculated mixture of competing phases rests on the fitted energy of V, with which that metal's compounds are usually off by 0.1 eV for each of its atoms, and seldom by over 0.3. Alloys and other metal-rich compounds of V are left out in r²SCAN+U, and one of them might lower the mixture."]}, "run_times": {"this_property": ["The learned potential PET-OMat, first guess at the structure, which DFT may not use (16 atoms): 12 s on 4 vCPUs (AMD EPYC).", "The learned potential PET-OMat, screening and relaxations of candidate slabs, 5 runs: from 9 s (at most 96 atoms) to 2.8 min (at most 96 atoms, 9 faces) on 16 vCPUs, summing to 5.6 min.", "r²SCAN+U relaxation in a fixed cell, 6 runs (spin-polarised, cell with vacuum): from 32 s (48 atoms, 9 k-points, 8 steps) to 3.9 min (176 atoms, 6 k-points, 3 steps) on 16 vCPUs, summing to 12 min.", "r²SCAN+U single point, 12 runs (spin-polarised): from 10 s (16 atoms, 200 k-points) to 9.8 min (176 atoms, 12 k-points, cell with vacuum) on 16 vCPUs, summing to 23 min.", "r²SCAN+U single point with band energies, 3 runs (spin-polarised, cell with vacuum): from 4.7 min (80 atoms, 25 k-points, bands at 22 k-points) to 14 min (176 atoms, 12 k-points, bands at 17 k-points) on 16 vCPUs (Intel Xeon), summing to 28 min.", "r²SCAN+U single point with band energies (8 atoms, 108 k-points, bands at 1 k-point, spin-polarised): 5 s on 4 vCPUs (AMD EPYC).", "HSE06 single point with band energies (8 atoms, 108 k-points, bands at 7 k-points, spin-polarised): 9 s on 16 vCPUs (AMD EPYC).", "HSE06 single point, 3 runs (spin-polarised, cell with vacuum): from 2.4 min (48 atoms, 9 k-points) to 26 min (112 atoms, 4 k-points) on 16 vCPUs, summing to 35 min.", "Together these used 28 vCPU-hours.", "These runs were for 3 cuts of its faces together."]}}